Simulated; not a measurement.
{"material": "amorphous Si₅₇Ba₂₇B₁₆ oxynitride with 55% N", "nominal_atomic_percent": {"B": 6.97, "Ba": 11.77, "N": 31.03, "O": 25.38, "Si": 24.85}, "how_its_cells_were_made": "The learned potential PET-MAD-S 1.6 cooled 6 melts of about 100 atoms (starting temperature 4000 to 4500 K) at 110 to 120 K/ps, with its pressure corrected to DFT's, to 45% of their starting temperature, and then to 300 K in a few ps. VASP, in r²SCAN+rVV10 without spin, then relaxed each glass's atoms and volume at 0 K. Springs kept the hot anions from pairing. So fast a quench leaves more disorder than a real glass has, and the composition may really crystallise or unmix.", "caution": "Some of these results are doubtful; see the notes after them.", "cells": 6, "density": {"method": "The volume that VASP's r²SCAN+rVV10 gave after the learned potential's quench.", "known_error": "It was 4% from the measured density (root mean square) in 45 oxide glasses and dense films.", "g_per_cm3": 3.61}, "thermal_conductivity": {"method": "Calculated by the harmonic theory of Allen and Feldman, in r²SCAN+rVV10 without spin, by our plane-wave PAW DFT code. That relaxed each cell's atoms again at its volume, to 0.003 eV/Å, and found its force constants by perturbation theory, at 500 eV and Γ. They were interpolated to 4×4×4 wavevectors, with the long-ranged forces of the Born charges. A mode's diffusivity sums its couplings to the others by the heat flux, and we gave that sum's delta function a Gaussian's standard deviation of 1.4 to 1.5 meV, which is four spacings of the lower half of the modes. The modes have Bose–Einstein statistics, and the structure is frozen at every temperature. Anharmonicity, the long free paths of sound waves, any electrons' heat and a film's interfaces are left out.", "known_error": "It usually reads low, and it failed its check on films. For about 55 bulk oxide glasses at room temperature, it gave a median 0.8 of the measured value, and 0.65 to 1.1 for eight in ten. About a quarter of those were measured as diffusivities, which we multiplied by our own heat capacities. For 19 oxide and nitride films the median was 0.8 too, but that range was 0.5 to 1.6, and it predicted the changes between one laboratory's films no better than assuming none. In–Zn and In–Ga–Zn oxides read 0.45 to 0.75, and no oxide of Hf or Zr could be checked. Other temperatures are nearly unchecked, and the cold values can be much lower still, as Si₃N₄'s was at 100 K.", "numerical_tests": "In tests on three to fourteen oxide cells each, other k-points, a higher cutoff or HSE06 moved the value at 300 K by under 2%. Twice the atoms moved Al₂O₃'s by 2%, and SiO₂'s by −1 ± 8%. VASP's force constants, with our own sum, agreed within 3% in two cells.", "at_300_k_w_per_m_k": 0.593, "its_standard_error_over_the_cells": 0.01, "by_cell_at_300_k_w_per_m_k": {"1": 0.621, "2": 0.591, "3": 0.622, "4": 0.536, "5": 0.571, "6": 0.614}, "thermal_diffusivity_at_300_k_mm2_per_s": 0.34, "by_temperature_w_per_m_k": {"100 K": 0.289, "150 K": 0.401, "200 K": 0.484, "250 K": 0.546, "300 K": 0.593, "400 K": 0.657, "500 K": 0.696, "600 K": 0.721}}, "minimum_thermal_conductivity": {"method": "Cahill and Pohl's formula, for comparison, with the speeds of sound from Voigt's averages of VASP's r²SCAN+rVV10 elastic constants. For those a learned potential proposed how the ions follow a strain.", "known_error": "For about 75 oxides and nitrides, the value at 300 K was a median 1.0 times the measured one, and 0.7 to 1.6 for eight in ten. Such cells' Young's moduli average about a fifth under the measured ones, so the speeds are probably a tenth low.", "longitudinal_and_transverse_speeds_km_per_s": [5.43, 2.97], "at_300_k_w_per_m_k": 0.93, "at_high_temperature_w_per_m_k": 1.0}, "thermodynamics": {"method": "Our harmonic sums over the same r²SCAN+rVV10 modes of our DFT code, at constant volume.", "known_error": "They weren't checked against measurements. They leave out anharmonicity, expansion, the glass transition and the configurational entropy.", "heat_capacity_j_per_g_k": {"100 K": 0.195, "150 K": 0.285, "200 K": 0.362, "250 K": 0.428, "300 K": 0.482, "400 K": 0.565, "500 K": 0.62, "600 K": 0.657}, "vibrational_entropy_at_300_k_j_per_k_and_mole_of_atoms": 16.5, "zero_point_energy_mev_per_atom": 97.4}, "vibrations": {"method": "Our sums over the same harmonic r²SCAN+rVV10 modes and Allen–Feldman diffusivities of our DFT code, with the cells pooled. A participation ratio is 1 where all atoms share a mode's energy equally.", "known_error": "They weren't checked against measurements. In four cells of various glasses, VASP's wavenumbers agreed within about 5 cm⁻¹ (root mean square). So small a cell describes the lowest band poorly, and overstates a localised mode's participation ratio.", "columns": ["per cent of the modes", "their mean diffusivity in mm²/s", "per cent of the conductivity at 300 K", "their mean participation ratio at Γ", "per cent of the infrared intensity at Γ, by the Born charges of every cell"], "by_wavenumber_per_cm": {"0 to 100": [10.5, 0.441, 21.6, 0.11, 0.9], "100 to 200": [12.2, 0.407, 22.4, 0.33, 2.7], "200 to 300": [11.1, 0.38, 17.7, 0.39, 1.9], "300 to 400": [10.8, 0.371, 15.1, 0.41, 2.8], "400 to 500": [10.4, 0.322, 10.9, 0.4, 6.5], "500 to 600": [7.4, 0.221, 4.5, 0.3, 4.9], "600 to 700": [6.5, 0.193, 2.8, 0.25, 5.0], "700 to 800": [6.8, 0.145, 1.8, 0.23, 8.4], "800 to 900": [6.2, 0.147, 1.3, 0.17, 15.3], "900 to 1000": [6.6, 0.153, 1.1, 0.16, 17.6], "1000 to 1100": [4.7, 0.174, 0.7, 0.11, 12.5], "1100 to 1200": [3.6, 0.129, 0.3, 0.08, 8.0], "1200 to 1300": [1.3, 0.071, 0.0, 0.04, 2.8], "1300 to 1400": [0.7, 0.065, 0.0, 0.04, 3.2], "1400 to 1500": [0.5, 0.019, 0.0, 0.03, 1.5], "1500 to 1600": [0.2, 0.033, 0.0, 0.02, 0.9], "1700 to 1800": [0.1, 0.032, 0.0, 0.02, 0.4], "1800 to 1900": [0.4, 0.046, 0.0, 0.02, 2.7], "1900 to 2000": [0.2, 0.051, 0.0, 0.02, 1.7]}}, "dielectric_response": {"method": "Perturbation theory in r²SCAN+rVV10 by our DFT code, on a shifted 2×2×2 mesh, with the ions' part from the harmonic modes at Γ. One soft mode can dominate that part in a cell, so these are medians over every cell.", "known_error": "These weren't themselves checked against measurements. In 356 oxide cells both constants were a median 2% above those of a method in VASP, whose static constant erred by about 25% against measured oxides. That one was 1.6 to 1.8 times too high for five of nine films with much La or Zr, and only 0.4 to 0.6 of the four highest measured constants, those of Nb₂O₅, SrTa₂O₆, LaLuO₃ and a bismuth borate.", "electronic_dielectric_constant": 3.22, "static_dielectric_constant": 9.58, "mean_born_charges_e": {"B": 1.77, "Ba": 2.67, "N": -2.25, "O": -1.95, "Si": 3.08}}, "notes_on_the_results": {"caution": ["In these cells, as last relaxed in r²SCAN+rVV10 by our DFT code, boron has only two neighbours within 2 Å at 12 of 42 sites. The learned potential's fast quench often leaves such atoms, which a real glass needn't have. In r²SCAN+rVV10, cells with them typically have a harmonic mode at 1,800 to 2,100 cm⁻¹, which cells without them lack."]}, "run_times": ["r²SCAN+rVV10 relaxation, perturbation theory with a field and Allen–Feldman sums in our DFT code, 6 runs (98 to 101 atoms): 402 to 520 s each on 16 vCPUs (AMD EPYC)."]}